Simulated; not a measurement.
{"formula": "BaNiCuSb2", "space_group": "I-4m2", "property": "optical response and colour of a metal", "method": {"name": "r²SCAN", "program": "dft", "known_error": "In our tests on 21 metals, its reflectance near 633 nm missed the measured one by 4 percentage points in the median, but by 19 to 28 in copper, TiN and AuAl₂, and in an earlier test by 38 in VN."}, "notes": ["The spectrum is that of independent particles, without local fields or spin–orbit coupling. The free electrons' damping isn't calculated, but taken as 0.1 eV. The transitions between bands are smeared by 0.1 eV, and their lifetimes, which would smooth peaks and dips, are left out.", "A reflectance is a flat surface's at normal incidence, and the colour is that of its mirror reflection in daylight. They and ε are means over polarisations. The film is free-standing and has that mean ε, and the sunlight is AM1.5G. The sphere is far smaller than the wavelength, and a value for a range is a mean over photon energy. The dip is the lowest clear local minimum from 390 to 750 nm, and its place is only rough.", "r²SCAN puts the filled d bands of Cu too high, so any transitions from them begin too low, in a true metal by some tenths of an eV.", "The lowest plasmon is taken as the first energy at which ε₁ rises through zero with an ε₂ under 2, or under 5 if that zero is sharp. The strongest peak of energy loss can lie far higher. Over 8 eV ε₁ often grazes zero, so the plasmon can be many eV wide, and another zero could have counted. Its energy hasn't been tested against measurement."], "structure": {"cell": {"a": 4.562, "c": 11.212}, "sites": [["Ba", "2a", 0, 0, 0], ["Ni", "2c", 0, 0.5, 0.25], ["Cu", "2d", 0, 0.5, 0.75], ["Sb", "4e", 0, 0, 0.3586]], "relaxed_in": "r²SCAN", "starting_structure": "a calculated one from the Alexandria database"}, "values": {"unscreened_plasma_energy_of_free_electrons_eV": 3.7, "least_unscreened_plasma_energy_over_polarisations_eV": 3.12, "polarisation_of_plasmon_and_onset": "across c", "lowest_plasmon_eV": 12.66, "interband_onset_eV": null, "reflectance_percent": {"450 nm": 36, "550 nm": 39, "633 nm": 48, "650 nm": 50}, "permittivity_at_633_nm": {"ε1": -0.94, "ε2": 10}, "dip_in_reflectance": {"wavelength_nm": 440, "reflectance_percent": 35}, "interband_ε2": {"0.5 eV": 18, "0.75 eV": 22, "1 eV": 31, "1.25 eV": 26, "1.5 eV": 17, "2 eV": 9.5, "3 eV": 9.6, "5 eV": 8.2}, "plasmonic_quality_−ε1/ε2_at_633_nm": 0.09, "colour_CIELAB": {"L*": 70, "a*": 4, "b*": 5, "C*": 6}, "sunlight_absorbed_by_an_opaque_piece_percent": 49, "daylight_through_a_10_nm_film_percent": 42, "width_of_hyperbolic_range_eV": 0.0, "absorption_of_a_small_sphere_in_water_um2_per_um3": {"400 to 700 nm": 21, "700 to 1350 nm": 6.7}, "mean_interband_ε2_from_800_to_2500_nm": 24}, "ground_state": {"method": "r²SCAN", "program": "dft", "energy_above_hull_meV_per_atom": 68, "magnetic_order": "none"}, "notes_on_the_results": {"notes": ["The free electrons' plasma energy is 3.70 eV (4.0 across c and 3.1 along c). The plasmon is given for light polarised across c, where the crystal conducts best. That polarisation's ε₁ first rises through zero at 0.86 eV, but with an ε₂ of 18 that is too damped to count as a plasmon. The lowest zero that is sharp, or has little loss, is the plasmon at 12.66 eV.", "Up to 8 eV, the mean ε₂ of the transitions between bands has local peaks of 32 at 1.0 eV and 11 at 3.3 eV. For light polarised across c, the ε₂ of the transitions between bands is already over 1 at 0.3 eV, the lowest energy that is looked at, so no onset is given. A clear window, in which it stays under 1 just above the plasmon, is looked for only where the plasmon lies under 5 eV.", "At 633 nm, by axis, ε is 1.9 + 11i across c and −6.5 + 7.5i along c. Depending on the polarisation, it reflects 41% across c and 62% along c, a contrast of 20 points by the unrounded values.", "The absorption of a small sphere of it in water has no strong, clear peak between 0.5 and 5 eV, but rises to 56 μm² per μm³ by 5 eV. The sphere's plasmon needs ε₁ near −3.5 and a small ε₂.", "From 0.98 eV to 2.69 eV, ε₁ is negative for one polarisation and positive for another, and that is the widest of several such stretches. But to count as hyperbolic it has to be larger in size than ε₂ in both, and no such range is 0.05 eV wide. Within that stretch it comes nearest at 2.15 eV, where ε is 2.9 + 10i across c and −2.2 + 7.2i along c."]}, "run_times": {"this_property": ["r²SCAN single point with independent-particle optics (5 atoms, 512 k-points, 84 bands, k·p interpolation between the k-points): 50 s on 4 vCPUs (AMD EPYC)."]}}